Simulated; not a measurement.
{"formula": "Cs2CrI4", "space_group": "I4/mmm", "property": "plasma frequency and Fermi velocity", "method": {"name": "r²SCAN+U+rVV10 (U = 1 eV on Cr)", "program": "The DFT code and BoltzTraP2 26.3.1", "known_error": "In our tests on 28 metals, its plasma frequencies missed the measured ones by 13% in the median and were mostly too high, most of all in the magnets Fe and FeSn, at 1.7 and 2.6 times the measured."}, "notes": ["BoltzTraP2 interpolated the bands from 180 irreducible k-points. The sums over the Fermi surface are at 300 K, without spin–orbit coupling. The plasma frequency is Drude's, unscreened. All electrons are taken to have one mean free path λ, which isn't calculated. Correlations that make electrons heavier are left out.", "These figures depend on the U, and this method can leave a real Mott insulator metallic.", "These are the figures of the magnetic order that is given, and can change much with that order.", "The remaining notes are on the crystal's structure and ground state.", "r²SCAN+U+rVV10 can choose the wrong magnetic order, or give one to a crystal that really has none."], "caution": "The crystal's structure or ground state is in some doubt; see the notes after the results.", "structure": {"cell": {"a": 5.771, "c": 18.418}, "sites": [["Cs", "4e", 0, 0, 0.3601], ["Cr", "2a", 0, 0, 0], ["I", "4c", 0, 0.5, 0], ["I", "4e", 0, 0, 0.1537]], "relaxed_in": "r²SCAN+U+rVV10 (U = 1 eV on Cr)", "starting_structure": "a calculated one from the Alexandria database"}, "values": {"plasma_frequency_eV": 1.6, "rms_fermi_velocity_1e5_m_per_s": 6.29, "resistivity_times_mean_free_path_1e-16_ohm_m2": 124, "lowest_plasma_frequency_eV": 0.25, "highest_plasma_frequency_eV": 1.95, "resistivity_times_mean_free_path_along_best_axis_1e-16_ohm_m2": 83.6, "resistivity_times_mean_free_path_along_worst_axis_1e-16_ohm_m2": null, "spin_polarisation_of_current_percent": 100}, "ground_state": {"method": "r²SCAN+U+rVV10", "program": "dft", "energy_above_hull_meV_per_atom": 16, "magnetic_order": "ferromagnetic", "kind_of_order_is_decided_in_this_method": false}, "notes_on_the_results": {"notes": ["The plasma frequency is 1.95 eV in the ab plane and 0.25 along c, with a root mean square of 1.60.", "The resistivity times λ is 83.6 × 10⁻¹⁶ Ω m² in the ab plane and 3800 along c, with a harmonic mean of 124. A product of over 999 isn't given as a value, since it is only rough, and the k-mesh's noise can make it far too low.", "The mean plasma frequency is 1.60 eV for the majority spin and 0.00 eV for the minority spin, which add in squares. In these sums the two spins have 0.11 and 0.00 states per eV and atom. With one relaxation time, the current's spin polarisation is 100%, in favour of the majority spin.", "The remaining notes are on the crystal's structure and ground state.", "The magnetic order is undecided, since the lowest states are too close to rank with confidence.", "The Cr ions lie on a symmetry axis and, by a rough count from the net moment, may have their d level partly filled, and no run started from a Jahn–Teller distortion that alternates from ion to ion. So r²SCAN+U+rVV10 could have missed a gap that needs such a distortion, or an order of the orbitals or charges.", "The crystal comes out as a metal with its U, which suits insulators: a U favours moments, and an order of charges or orbitals that would open a gap can be missed."]}, "run_times": {"this_property": ["r²SCAN+U+rVV10 single point with band energies, 5 runs (7 atoms, 288 k-points, spin-polarised): from 20 s (bands at 30 k-points) to 46 s (bands at 320 k-points) on 16 vCPUs (Intel Xeon), summing to 2.6 min.", "BoltzTraP2, band interpolation and Boltzmann transport, 3 runs (7 atoms, 2 bands): from 2 s (30 irreducible k-points) to 2 s (180 irreducible k-points) on 4 vCPUs (Intel Xeon), summing to 6 s.", "Together these used 43 vCPU-minutes."]}}